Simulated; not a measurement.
{"formula": "Y8Te3Se3S", "space_group": "R-3m", "property": "plasma frequency and Fermi velocity", "method": {"name": "r²SCAN+rVV10", "program": "The DFT code and BoltzTraP2 26.3.1", "known_error": "In our tests on 28 metals, its plasma frequencies missed the measured ones by 13% in the median and were mostly too high, most of all in the magnets Fe and FeSn, at 1.7 and 2.6 times the measured."}, "notes": ["BoltzTraP2 interpolated the bands from 146 irreducible k-points. The sums over the Fermi surface are at 300 K, without spin–orbit coupling. The plasma frequency is Drude's, unscreened. All electrons are taken to have one mean free path λ, which isn't calculated. Correlations that make electrons heavier are left out."], "structure": {"cell": {"a": 8.243, "c": 20.659}, "sites": [["Y", "6c", 0, 0, 0.2621], ["Y", "18h", 0.1606, 0.8394, 0.0714], ["Te", "9d", 0.5, 0, 0.5], ["Se", "9e", 0.5, 0, 0], ["S", "3a", 0, 0, 0]], "relaxed_in": "r²SCAN+rVV10", "starting_structure": "a calculated one from the Alexandria database"}, "values": {"plasma_frequency_eV": 2.22, "rms_fermi_velocity_1e5_m_per_s": 3.82, "resistivity_times_mean_free_path_1e-16_ohm_m2": 42.7, "lowest_plasma_frequency_eV": 1.65, "highest_plasma_frequency_eV": 2.46, "resistivity_times_mean_free_path_along_best_axis_1e-16_ohm_m2": 35.5, "resistivity_times_mean_free_path_along_worst_axis_1e-16_ohm_m2": 72.0}, "ground_state": {"method": "r²SCAN+rVV10", "program": "dft", "energy_above_hull_meV_per_atom": 86, "magnetic_order": "none"}, "notes_on_the_results": {"notes": ["The plasma frequency is 2.46 eV in the ab plane and 1.65 along c, with a root mean square of 2.22. On their own k-mesh, these sums have 0.35 states per eV and atom at the Fermi level.", "The resistivity times λ is 35.5 × 10⁻¹⁶ Ω m² in the ab plane and 72.0 along c, with a harmonic mean of 42.7."]}, "run_times": {"this_property": ["r²SCAN+rVV10 single point with band energies, 5 runs (15 atoms, 5×5×5 k-mesh): from 16 s (bands at 32 k-points) to 54 s (bands at 320 k-points) on 16 vCPUs, summing to 2.7 min.", "BoltzTraP2, band interpolation and Boltzmann transport, 3 runs (15 atoms): from 2 s (5 bands, 32 irreducible k-points) to 2 s (6 bands, 146 irreducible k-points) on 4 vCPUs (Intel Xeon), summing to 6 s.", "Together these used 44 vCPU-minutes."]}}